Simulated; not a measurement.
{"formula": "Ba6Pt2Zn", "space_group": "P-31m", "property": "magnetic moments under pressure", "method": {"name": "r²SCAN, from cells of slightly less and more volume with the shape and atoms relaxed, at 0 K", "program": "dft", "known_error": "In our tests of r²SCAN on three strongly magnetic metals, the net moment's fall with pressure was within 12% of the measured one in two of them, but three times too small in YFe₂, and in 29 crystals whose d ln m/d ln V was 1 or more, another meta-GGA found no magnetic order in half, and typically differed by a factor of two in the rest."}, "notes": ["The values leave out spin–orbit coupling."], "caution": "The crystal's structure or ground state is in some doubt; see the notes after the results.", "values": {"log_moment_slope_with_log_volume": 0.54, "hydrostatic_bulk_modulus_GPa": 17.8}, "structure": {"cell": {"a": 8.002, "c": 7.606}, "sites": [["Ba", "6k", 0.35, 0, 0.231], ["Pt", "2c", "1/3", "2/3", 0], ["Zn", "1b", 0, 0, 0.5]], "relaxed_in": "r²SCAN", "starting_structure": "a calculated one from the Alexandria database"}, "ground_state": {"method": "r²SCAN", "program": "dft", "energy_above_hull_meV_per_atom": 36, "magnetic_order": "ferromagnetic"}, "notes_on_the_results": {"notes": ["With 2% less and more volume (steps of 0.02 in ln V), and the shape and atoms relaxed, in the same magnetic order, the pressure changes by +0.37 and −0.34 GPa, which is a bulk modulus of 17.8 GPa. Each 1% of volume changes a by 0.29% and c by 0.41%.", "The integral of the spin density's size, which is 0.11 μB per atom, changes by −0.93% when squeezed and by +1.23% when stretched, so d ln m/d ln V is 0.54. The net moment changes by +0.009 and −0.007 μB per formula unit.", "The remaining notes are on the crystal's structure and ground state.", "DFT often gives a metal weak moments that the real one lacks, so this one's may not be real."]}, "run_times": {"this_property": ["r²SCAN relaxation in a fixed cell, 5 runs (9 atoms, 252 k-points, spin-polarised): from 43 s (2 steps) to 71 s (3 steps) on 16 vCPUs (AMD EPYC), summing to 4.7 min."]}}